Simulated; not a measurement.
{"formula": "Ho2S3", "space_group": "P2_1/m", "property": "band gap", "method": {"name": "HSE06, without phonons or spin–orbit coupling", "program": "our DFT code", "known_error": "In our tests on six semiconductors with 4f electrons in the core, HSE06's gap was narrower than the measured one, mostly an edge of absorption, by 0.35 eV on average and by up to 0.6."}, "notes": ["Real 4f levels can lie within the gap, and absorb light below it.", "The remaining notes are on the crystal's structure and ground state.", "Ho is calculated as trivalent, with its 4f electrons held in the core, so their moment and levels are left out. Its PAW file is pslibrary's, regenerated with an added f projector that was set by agreement with VASP."], "caution": "The crystal's structure or ground state is in some doubt; see the notes after the results.", "structure": {"cell": {"a": 10.125, "b": 3.997, "c": 17.544, "beta": 98.63}, "sites": [["Ho", "2e", 0.0133, 0.25, 0.1009], ["Ho", "2e", 0.3112, 0.25, 0.4798], ["Ho", "2e", 0.3124, 0.25, 0.7794], ["Ho", "2e", 0.3757, 0.25, 0.0699], ["Ho", "2e", 0.67, 0.25, 0.7184], ["Ho", "2e", 0.9513, 0.25, 0.3852], ["S", "2e", 0.1325, 0.25, 0.9687], ["S", "2e", 0.1814, 0.25, 0.3185], ["S", "2e", 0.231, 0.25, 0.6272], ["S", "2e", 0.4479, 0.25, 0.9247], ["S", "2e", 0.4929, 0.25, 0.2321], ["S", "2e", 0.5488, 0.25, 0.5758], ["S", "2e", 0.7896, 0.25, 0.8686], ["S", "2e", 0.8623, 0.25, 0.2177], ["S", "2e", 0.8845, 0.25, 0.5326]], "relaxed_in": "r²SCAN", "starting_structure": "a calculated one from the Materials Project"}, "values": {"band_gap_eV": 2.3, "gap_type": "direct", "valence_top_at": "Γ", "conduction_bottom_at": "Γ", "least_direct_gap_eV": 2.3}, "measured": ["Measured: band gap 2.58 eV (monoclinic)."], "ground_state": {"method": "r²SCAN", "program": "our DFT code", "energy_above_hull_meV_per_atom": 8, "band_gap_eV": 1.8, "magnetic_order_without_4f_moments": "none"}, "notes_on_the_results": {"notes": ["The remaining notes are on the crystal's structure and ground state.", "The crystal lies 8 meV per atom above another structure of this formula, one built by analogy with a form of Tm₂S₃, in space group Ia-3."]}, "run_times": {"this_property": ["Our DFT code, HSE06 single point with band energies (30 atoms, 18 k-points, bands at 3 k-points): 7.0 min on 32 vCPUs (AMD EPYC)."]}}